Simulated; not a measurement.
{"formula": "Hf2RhCu", "space_group": "P4/mmm", "property": "plasma frequency and Fermi velocity", "method": {"name": "r²SCAN", "program": "The DFT code and BoltzTraP2 26.3.1", "known_error": "In our tests on 28 metals, its plasma frequencies missed the measured ones by 13% in the median and were mostly too high, most of all in the magnets Fe and FeSn, at 1.7 and 2.6 times the measured."}, "notes": ["BoltzTraP2 interpolated the bands from 272 irreducible k-points. The sums over the Fermi surface are at 300 K, without spin–orbit coupling. The plasma frequency is Drude's, unscreened. All electrons are taken to have one mean free path λ, which isn't calculated. Correlations that make electrons heavier are left out."], "structure": {"cell": {"a": 4.591, "c": 3.226}, "sites": [["Hf", "2e", 0, 0.5, 0.5], ["Rh", "1a", 0, 0, 0], ["Cu", "1c", 0.5, 0.5, 0]], "relaxed_in": "r²SCAN", "starting_structure": "a calculated one from the Alexandria database"}, "values": {"plasma_frequency_eV": 4.99, "rms_fermi_velocity_1e5_m_per_s": 4.59, "resistivity_times_mean_free_path_1e-16_ohm_m2": 9.77, "lowest_plasma_frequency_eV": 4.53, "highest_plasma_frequency_eV": 5.79, "resistivity_times_mean_free_path_along_best_axis_1e-16_ohm_m2": 7.38, "resistivity_times_mean_free_path_along_worst_axis_1e-16_ohm_m2": 11.7}, "ground_state": {"method": "r²SCAN", "program": "dft", "energy_above_hull_meV_per_atom": 61, "magnetic_order": "none"}, "notes_on_the_results": {"notes": ["The plasma frequency is 4.53 eV in the ab plane and 5.79 along c, with a root mean square of 4.99. On their own k-mesh, these sums have 0.77 states per eV and atom at the Fermi level.", "The resistivity times λ is 11.7 × 10⁻¹⁶ Ω m² in the ab plane and 7.38 along c, with a harmonic mean of 9.77."]}, "run_times": {"this_property": ["r²SCAN single point with band energies, 3 runs (4 atoms, 648 k-points): from 12 s (bands at 110 k-points) to 20 s (bands at 320 k-points) on 4 vCPUs (AMD EPYC), summing to 46 s.", "BoltzTraP2, band interpolation and Boltzmann transport, 2 runs (4 atoms, 4 bands): 6 s (110 irreducible k-points) and 6 s (272 irreducible k-points) on 4 vCPUs (AMD EPYC).", "Together these used 3.9 vCPU-minutes."]}}